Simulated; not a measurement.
{"formula": "Sr2ScGaS5", "space_group": "Cmc2_1", "property": "point defect", "of": {"defect": "Si on Ga's site"}, "method": {"name": "r²SCAN supercell at one k-point, searched from several starting structures in PBEsol, corrected for its size, and set against HSE06's band edges", "program": "VASP 6.6.1, with our DFT code for the band edges and the permittivity, and pydefect 0.10.1 for the correction"}, "notes": ["Charges from +1 to −1 were calculated, in a supercell of 54 atoms whose images lie 10.5 Å apart. There, at one mean-value k-point, away from Γ, VASP relaxed ten defect structures with PBEsol, and then, with r²SCAN, the best at each charge that the defect held. A relaxation stops, often at its first step in the second functional, once it is predicted to gain under 4 meV more in the first or 8 meV in the second, and that gain is counted. One that runs out of steps may have up to 50 meV left. The size correction (after Kumagai and Oba) uses a static permittivity of 12.9 to 14.4 by axis.", "The remaining notes are on the crystal's structure and ground state.", "The gap in r²SCAN is typically 20 to 30% too narrow, by our tests."], "caution": "Some of these results are doubtful; see the notes after them.", "structure": {"cell": {"a": 3.861, "b": 17.436, "c": 12.265}, "sites": [["Sr", "4a", 0, 0.1177, 0], ["Sr", "4a", 0, 0.1299, 0.3634], ["Sc", "4a", 0, 0.2101, 0.6566], ["Ga", "4a", 0, 0.4404, 0.2476], ["S", "4a", 0, 0.0502, 0.6421], ["S", "4a", 0, 0.2919, 0.0191], ["S", "4a", 0, 0.3131, 0.3046], ["S", "4a", 0, 0.3509, 0.678], ["S", "4a", 0, 0.4989, 0.9062]], "relaxed_in": "r²SCAN", "starting_structure": "a calculated one from the Alexandria database"}, "values": {"host_band_gap_eV": 2.93, "stable_charges": [1, 0], "transition_levels": [{"charges": "+1/0", "above_valence_band_eV": 2.4, "below_conduction_band_eV": 0.54}], "formation_energy_with_fermi_level_at_valence_band_top_eV": {"+1": -1.38, "0": 1.02}, "formation_energy_with_fermi_level_in_mid_gap_eV": 0.09, "growth_for_these_energies": {"favours_the_defect": "most", "chemical_potentials_from_elements_at_0_K_eV": {"Si": 0.0, "Ga": -0.2}, "in_equilibrium_with": ["the phases into which the crystal would decompose, in its place", "elemental Si", "solid SrS from the Materials Project", "solid SrGa₂S₄ from the Materials Project", "solid Sr₂SiS₄ from the Materials Project"]}, "unpaired_electrons": {"+1": 0, "0": 1}, "capture_of_a_carrier": {"charge_before": 0, "captures": "hole", "zero_phonon_line_eV": 2.39, "relaxation_energy_eV": 0.39, "mean_phonon_energy_meV": 40, "huang_rhys_factor": 9.7, "classical_barrier_to_nonradiative_capture_eV": 2.61, "emission_peak_if_radiative_eV": 2.01, "emission_width_at_300_K_eV": 0.36}}, "ground_state": {"method": "r²SCAN", "program": "our DFT code", "energy_above_hull_meV_per_atom": 13, "magnetic_order": "none"}, "notes_on_the_results": {"notes": ["Aligned by the mean electrostatic potential, HSE06's valence-band top lies 0.39 eV below r²SCAN's, and its conduction-band bottom 0.26 eV above r²SCAN's, whose gap is 2.29 eV with the supercell's settings. Unless it is said below, a deep level stays put while those edges move, so its depth changes by that edge's shift.", "At a charge of +1, it has 4 S at 2.07 to 2.18 Å, where Ga had 4 S at 2.22 to 2.33 Å. At a charge of 0, with one unpaired electron and 67% of the atoms' spin on two Ga and one Si, it has 4 S at 2.10 to 2.16 Å, where Ga had 4 S at 2.22 to 2.33 Å.", "These energies put the crystal 13 meV per atom above its competing phases of other formulas, which is within the functional's error, so it is taken as level with them, which narrows the chemical potentials' range or fixes them.", "At a charge of 0 the defect can capture a hole from the valence-band top, which frees 2.39 eV. The atoms then move, by 1.7 amu^½ Å in mass-weighted distance, and give 0.39 eV to phonons, so the emission peaks at 2.01 eV. Of that relaxation, 0.18 eV is the correction for the cell's size, mostly for the ions' polarisation beyond it. The motion and its forces are only those within the cell. By the forces that set off that motion, the phonons' mean energy is 40 meV, and so the Huang–Rhys factor is 9.7. That makes the band 0.29 eV wide at half its height in the cold, and 0.36 eV at 300 K. The two states' parabolas cross 2.6 eV up, which is the classical barrier to capture without light. Any error in HSE06's gap passes into these energies. Stiff modes rule the phonons' mean energy, so the Huang–Rhys factor is a lower bound. The hole is taken from its band's edge, though by this method it first traps itself in this crystal, by 0.15 eV, which would lower the zero-phonon line by as much. In our tests in GaN, this method's emission peaks were 0.15 to 0.9 eV too low.", "These numbers aren't settled, and are only for information. With the Fermi level at the valence-band top, the formation energy came out at 4.50 eV at a charge of −1.", "With the Fermi level less than 1.38 eV above the valence-band top its energy is below zero, so it would form until it had pushed the Fermi level back.", "Only the nearest neighbours are listed, so longer bonds may be left out. HSE06 often makes so wide a gap too narrow, by a few tenths of an eV or, in the widest, by over 2 eV, so levels may lie further from one edge or both than is given, and one just inside the true gap may be missed. The edges' error also passes into the formation energies of charged states, and of those with a shallow or localised carrier."], "on_the_method": {"known_error": "Twenty donors' levels were 0.15 eV from measured ones on average, but the seven deeper than 0.1 eV were 0.4 off and the worst 1.4; formation energies were 0.5 eV off for Schottky and Frenkel pairs, nearly all in halides, and a like calculation of neutral oxygen vacancies was 0.8 eV off."}}, "run_times": {"this_property": ["Our DFT code, r²SCAN single point (18 atoms, 24 k-points): 8 s on 4 vCPUs (AMD EPYC).", "Our DFT code, HSE06 single point (18 atoms, 24 k-points): 2.7 min on 16 vCPUs (Intel Xeon).", "Our DFT code, r²SCAN single point with band energies (18 atoms, 81 k-points, bands at 4 k-points): 87 s on 4 vCPUs (Intel Xeon).", "Our DFT code, r²SCAN DFPT Γ-point phonons, permittivity and Born charges with their ground state (18 atoms, 40 k-points, further k-points of its own for the field's response): 88 s on 16 vCPUs (AMD EPYC).", "pydefect, finite-size charge corrections, 18 runs: 2 to 3 s each on 4 vCPUs, summing to 38 s.", "Its runs, timed or not, include those on the perfect crystal, and any on an element, but not those behind its hull of competing phases."]}}